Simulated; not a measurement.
{"formula": "Sr2CaAl2As4", "space_group": "C2/m", "property": "large polarons", "method": {"name": "r²SCAN+rVV10, by Fröhlich's model and Feynman's solution of it, from the band masses, the Born charges and the vibrations at Γ, with the response to a field in r²SCAN", "program": "dft", "known_error": "In our tests on six simple semiconductors and halides, the electrons' coupling lay within 20% of the value that follows from measurements in five (listed by Devreese, arXiv:cond-mat/0004497) and was half of it in CuCl (whose measured phonon we took from memory), and holes, edges of d or f bands and compounds of Pb, Bi or Po weren't tested."}, "notes": ["Spin–orbit coupling is left out. Where an edge is made of the levels of As, other than s levels, it can change that carrier's mass severalfold, and the other values change with the mass.", "Masses are in electron masses, at the polar phonons' energy from each band edge, and α is the Fröhlich coupling. The model leaves out short-range forces, which can trap a carrier whatever its α.", "Here k is in the reciprocal vectors of the cell that is given."], "caution": "Some of these results are doubtful; see the notes after them.", "structure": {"cell": {"a": 15.612, "b": 4.059, "c": 7.527, "beta": 109.82}, "sites": [["Sr", "4i", 0.1222, 0, 0.5422], ["Ca", "2a", 0, 0, 0], ["Al", "4i", 0.3291, 0, 0.0195], ["As", "4i", 0.2133, 0, 0.1954], ["As", "4i", 0.4751, 0, 0.2601]], "relaxed_in": "r²SCAN+rVV10", "starting_structure": "a calculated one from the Alexandria database"}, "values": {"electron_frohlich_coupling": 0.731, "electron_polaron_binding_meV": 19, "electron_polaron_mass_m_e": 0.33, "hole_frohlich_coupling": 0.938, "hole_polaron_binding_meV": 25, "hole_polaron_mass_m_e": 0.65, "mean_longitudinal_polar_phonon_meV": 26}, "ground_state": {"method": "r²SCAN+rVV10", "program": "dft", "energy_above_hull_meV_per_atom": 42, "magnetic_order": "none"}, "notes_on_the_results": {"notes": ["ε∞ is 9.00 and ε₀ is 16.8, and 1/ε∞ − 1/ε₀, as a mean over directions, is 0.0516. The longitudinal polar modes that screen most lie between 14 and 38 meV.", "Electrons, at the zone-boundary point k = (1, 0, 0): the conductivity mass is 0.28, and α uses ⟨√m⟩² = 0.36. Summed over the polar modes, α is 0.73, and with a mean phonon of 26 meV the length √(ħ/2mω) is 20.2 Å. The polaron is bound by 18.9 meV, and its mass is 0.33. With the band's anisotropy, the coupling is taken to add to the polaron's mass as α = 0.97 would in a round band. By direction and band, the masses run from about 0.12 to 1.3 or more, so one mass stands for them only roughly.", "Holes, at a point near k = (1, 0.13, 0): the conductivity mass is 0.54, and α uses ⟨√m⟩² = 0.60. Summed over the polar modes, α is 0.94, and with a mean phonon of 26 meV the length √(ħ/2mω) is 15.7 Å. The polaron is bound by 24.6 meV, and its mass is 0.65. With the band's anisotropy, the coupling is taken to add to the polaron's mass as α = 1.07 would in a round band. By direction and band, the masses run from about 0.29 to 1.0 or more, so one mass stands for them only roughly. Another valley at the zone-boundary point k = (1, 0, −0.5), 0.09 eV further from the gap, is left out.", "With so narrow a calculated gap, ε∞ and a light band's mass can be far off, and the polarons' values with them.", "The remaining notes are on the crystal's structure and ground state.", "At its size, the gap in r²SCAN+rVV10 is typically 20 to 40% too narrow, by our tests, and can be under half the real one."]}, "run_times": {"this_property": ["r²SCAN+rVV10 finite-difference Γ-point phonons with their ground state (9 atoms, 200 k-points): 2.5 min on 16 vCPUs (Intel Xeon).", "r²SCAN DFPT permittivity and Born charges with their ground state (9 atoms, 200 k-points, further k-points of its own for the field's response): 2.9 min on 16 vCPUs (Intel Xeon).", "r²SCAN+rVV10 single point with band energies, 2 runs (9 atoms, 108 k-points): 9 s (bands at 105 k-points) and 17 s (bands at 393 k-points) on 16 vCPUs (Intel Xeon).", "r²SCAN+rVV10 single point with band energies, 4 runs (9 atoms, 108 k-points): from 14 s (bands at 1 k-point) to 17 s (bands at 16 k-points) on 4 vCPUs (Intel Xeon), summing to 63 s.", "Together these used 98 vCPU-minutes."]}}